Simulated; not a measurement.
{"formula": "MnGaTeO6", "space_group": "C2/c", "property": "effective masses", "method": {"name": "r²SCAN+U without spin–orbit coupling or phonons, as the bare bands' conductivity masses, averaged over each edge's carriers at 300 K", "program": "The DFT code and BoltzTraP2 26.3.1", "known_error": "We have no test on magnets, whose masses depend strongly on the functional and the U."}, "notes": ["A carrier's mass is the harmonic mean over directions.", "The distance to the next band is the least at one k-point, among the states within 0.1 eV of the edge.", "A density-of-states mass is that of one band with both spins which would hold as many carriers.", "The moments are held in their order, which a real crystal may have lost at 300 K. Another order, even of nearly the same energy, can halve or double a heavy mass.", "These masses can depend strongly on the U, and with the same U two codes differed by a quarter in one of our tests. Real carriers in such a crystal may hop as small polarons, which are left out.", "Coordinates of k are in the reciprocal axes of the conventional cell.", "The remaining notes are on the crystal's structure and ground state.", "In our tests on oxides, the gap in r²SCAN with a U missed measured ones by 0.5 eV on average, and was about as often too wide as too narrow.", "r²SCAN+U can choose the wrong magnetic order, or give one to a crystal that really has none.", "With a U, an order of the d orbitals can distort a crystal far more than it really does."], "caution": "Some of these results are doubtful; see the notes after them.", "structure": {"cell": {"a": 4.942, "b": 8.828, "c": 8.805, "beta": 90.86}, "sites": [["Mn", "4a", 0, 0, 0], ["Ga", "4e", 0, 0.3203, 0.25], ["Te", "4e", 0, 0.6523, 0.25], ["O", "8f", 0.1614, 0.4914, 0.3694], ["O", "8f", 0.1762, 0.1542, 0.374], ["O", "8f", 0.1764, 0.1934, 0.8647]], "relaxed_in": "r²SCAN+U (U = 1.7 eV on Mn)", "starting_structure": "a calculated one from the Alexandria database"}, "values": {"electron_mass_mₑ": 1.2, "electron_masses_by_direction_mₑ": {"at 18° from [101]": 0.56, "at 14° from [10−1]": 2.6, "along b": 3.2}, "electron_density_of_states_mass_mₑ": 1.6, "effective_density_of_conduction_states_at_300_K_per_cm3": 5e+19, "conduction_bottom_at": "near k = (0.37, 0, 0.29)", "distance_to_the_next_conduction_band_of_its_spin_eV": 0.52, "distance_to_the_conduction_bottom_of_the_other_spin_eV": 1.91, "hole_mass_mₑ": 1.7, "hole_masses_by_direction_mₑ": {"along b": 1.1, "at 3° from [101]": 1.5, "at 26° from a": 5.5}, "hole_density_of_states_mass_mₑ": 1.4, "effective_density_of_valence_states_at_300_K_per_cm3": 4.2e+19, "valence_top_at": "zone-boundary point k = (0, 1, 0)", "distance_to_the_next_valence_band_of_its_spin_eV": 0.21, "distance_to_the_valence_top_of_the_other_spin_eV": 0.36}, "ground_state": {"method": "r²SCAN+U", "program": "dft", "energy_above_hull_meV_per_atom": 80, "magnetic_order": "ferromagnetic"}, "notes_on_the_results": {"notes": ["The gap of these bands, 0.79 eV, is well under HSE06's, 2.20, but HSE06 can overstate the gaps of such compounds, so either may be the nearer.", "The remaining notes are on the crystal's structure and ground state.", "The crystal's relaxation began in space group P-31c with 18 atoms in the primitive cell, and didn't keep that symmetry.", "The gap depends on the magnetic order: on the k-points of the final runs in r²SCAN+U, an order with opposed spins at +1.3 meV per Mn has a gap about 0.4 eV wider than the given order's."]}, "run_times": {"this_property": ["r²SCAN+U single point with band energies, 6 runs (18 atoms, 240 k-points, spin-polarised): from 23 s (bands at 1 k-point) to 62 s (bands at 320 k-points) on 16 vCPUs (AMD EPYC), summing to 4.6 min.", "BoltzTraP2, band interpolation and Boltzmann transport (18 atoms, 6 bands, 604 irreducible k-points): 10 s on 4 vCPUs (AMD EPYC).", "Together these used 75 vCPU-minutes."]}}